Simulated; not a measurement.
{"series": "Pairs of Na on a site of Cd with a defect on a site of Cd in zinc-blende CdTe, at the charge 0", "what_changes": "the partner", "about": "These values are gathered from the members' own records, and the series may have further members that aren't given here. A pair of members is compared in the methods that have both. The methods disagree on it if two put it in opposite orders, each by more than any stated margin, and it's otherwise too close to tell if one is within that margin. Signs are counted likewise. A percentage is null where the mean size is within the margin. Agreement between methods doesn't show that they're right.", "quantities": [{"quantity": "the relaxation volume, in Å³", "methods_and_checks": ["Plane-wave PAW DFT, from supercells' stresses, with each method on its own lattice. Against measurements, and as a share of their mean size, HSE06 missed the volumes of 12 dopants in Si, Ge, GaAs and diamond by 20% on average, the pressure shifts of 16 levels in Si, Ge, GaAs and InP by 19%, and the traceless dipoles of 6 defects in Si and diamond by 26%, with every clear sign right. Most of those levels' shifts are largely the band's own. No other host was checked, and so no oxide or nitride."], "members": [{"member": "Ag on a site of Cd", "HSE06": 5.6, "DD-r²SCAN": 3.0, "r²SCAN": 1.6}, {"member": "In on a site of Cd", "HSE06": 12.0, "DD-r²SCAN": 11.5, "r²SCAN": 11.8}, {"member": "Na on a site of Cd", "HSE06": 6.8, "DD-r²SCAN": 3.8, "r²SCAN": 2.3}], "agreement": {"margin": 0.7, "all methods": {"on_each_member's_sign": {"agree": 3, "disagree": 0}, "on_each_pair's_order": {"agree": 2, "disagree": 0, "too_close_to_tell": 1}}, "DD-r²SCAN against HSE06": {"on_each_member's_sign": {"agree": 3, "disagree": 0}, "on_each_pair's_order": {"agree": 3, "disagree": 0}, "mean_difference": -2.03, "mean_absolute_difference_as_percent_of_the_mean_size": 25.0, "mean_absolute_difference_in_changes_between_members_as_percent_of_their_mean_size": 39.1}, "r²SCAN against HSE06": {"on_each_member's_sign": {"agree": 3, "disagree": 0}, "on_each_pair's_order": {"agree": 2, "disagree": 0, "too_close_to_tell": 1}, "mean_difference": -2.9, "mean_absolute_difference_as_percent_of_the_mean_size": 35.7, "mean_absolute_difference_in_changes_between_members_as_percent_of_their_mean_size": 67.2}}}]}